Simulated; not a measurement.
{"material": "antimonene on WS₂", "family": "stacked monolayers of unlike semiconductors", "design": {"first": "WS2", "second": "antimonene"}, "what": "The band offsets of one monolayer on another. The barrier for an electron is the second sheet's conduction edge less the first's, and for a hole the first's valence edge less the second's. Where a sheet's two faces are of different elements, the one named last faces the other sheet. A polar sheet's free structure may be given either way up. No sheet's stability was tested. Structures are Cartesian, in Å.", "method": "Each free sheet is relaxed in r²SCAN+rVV10 within its structure type, after a rough relaxation in PBEsol. Its band edges against the vacuum are HSE06's, with r²SCAN's shift by spin–orbit coupling. A slightly strained common cell, relaxed in r²SCAN+rVV10, adds the dipole that joining makes. It stands for a twisted or incommensurate stack, on which the spacing and binding depend. The sheets' mixing of states and screening of each other are left out, as are excitons, and an alloy is one ordered cell. All is in VASP, without spin polarisation.", "check_against_measurements": {"summary": "No barrier for electrons was scored against a measurement in this family. Five between dichalcogenides of Mo, W or Pt were missed by 0.07 eV on average (Baranowski 2017, Li 2021, Catanzaro 2023, Zhao 2024, Zhang 2025). The one that was found for another sheet, from MoS₂ into BN, is converted from two measurements for holes that disagree (Xing 2020, Huberich 2026), and the calculation is 1.3 eV under their mean. The barrier for holes failed its check, mostly through doubtful measurements that it missed by up to 2.8 eV, as from WSe₂ into SnS₂ (Zribi 2019). It was 0.4 to 0.5 eV too small into BN from three dichalcogenides (Ulstrup 2019, Sushko 2020, Magorrian 2022), and 0.4 too large from MoSe₂ into PbI₂ (Xiao 2020). From WS₂ into GaS it is 0.97 eV, against 0.58 for stoichiometric GaS and 0.92 for a sulphur-poor film (Lu 2021). The least change below is a guess from those misses. No binding energy was checked.", "properties": {"barrier for electrons": {"bar": "unchecked", "least_change_taken_as_resolved": "0.6 eV"}}, "failed": {"barrier for holes": "an error in a change of 1.12 eV, against a bar of 0.35 and 1.07 for predicting no change, mostly through three doubtful measurements among nine"}}, "caution": "Some of these results are doubtful; see the notes after them.", "first": {"name": "WS2", "formula": "WS2", "structure_type": "trigonal prisms, like MoS₂", "edges_against_the_facing_vacuum_eV": {"r2SCAN": {"valence": -5.894, "conduction": -3.929}, "HSE06": {"valence": -6.093, "conduction": -3.777}, "HSE06_with_spin_orbit_shift": {"valence": -5.878, "conduction": -3.834}}, "edges_in_this_cell's_zone": ["K", "K"], "gap_eV": 2.044, "least_direct_gap_eV": 2.044, "vacuum_rise_from_far_to_facing_side_eV": -0.0, "before_relaxing": {"symbols": ["S", "W", "S"], "cell": [[3.1702, 0.0, 0.0], [-1.5851, 2.745474, 0.0], [0.0, 0.0, 17.166287]], "positions": [[0.0, 1.830316, 7.0], [0.0, 0.0, 8.583144], [0.0, 1.830316, 10.166287]]}, "relaxed": {"symbols": ["S", "W", "S"], "cell": [[3.173337, 0.0, 0.0], [-1.586668, 2.74819, 0.0], [0.0, 0.0, 17.126216]], "positions": [[-0.0, 1.832127, 7.0], [-0.0, 0.0, 8.563108], [-0.0, 1.832127, 10.126216]]}}, "second": {"name": "antimonene", "formula": "Sb", "structure_type": "a buckled honeycomb", "edges_against_the_facing_vacuum_eV": {"r2SCAN": {"valence": -5.048, "conduction": -3.543}, "HSE06": {"valence": -5.178, "conduction": -3.441}, "HSE06_with_spin_orbit_shift": {"valence": -4.907, "conduction": -3.442}}, "edges_in_this_cell's_zone": ["Γ", "0.59 Å⁻¹ from Γ"], "gap_eV": 1.466, "least_direct_gap_eV": 1.919, "vacuum_rise_from_far_to_facing_side_eV": -0.0, "before_relaxing": {"symbols": ["Sb", "Sb"], "cell": [[4.292, 0.0, 0.0], [-2.146, 3.716981, 0.0], [0.0, 0.0, 15.506512]], "positions": [[0.0, 0.0, 7.0], [0.0, 2.477987, 8.506512]]}, "relaxed": {"symbols": ["Sb", "Sb"], "cell": [[4.071427, 0.0, 0.0], [-2.035714, 3.525959, 0.0], [0.0, 0.0, 15.631252]], "positions": [[0.0, 0.0, 7.0], [0.0, 2.35064, 8.631252]]}}, "alignment": "type II, with electrons in WS₂ and holes in antimonene, 1.09 eV apart", "barriers_from_first_into_second_eV": {"electron": 0.373, "hole": -0.952}, "stack": {"principal_strains": [[-0.015, -0.015], [0.0157, 0.0157]], "spacing_A": 3.638, "rigid_binding_meV_per_A2": 13.64, "rise_of_second_sheet_by_the_dipole_eV": -0.019, "before_relaxing": {"symbols": ["S", "W", "S", "S", "W", "S", "S", "W", "S", "S", "W", "S", "S", "W", "S", "S", "W", "S", "S", "W", "S", "Sb", "Sb", "Sb", "Sb", "Sb", "Sb", "Sb", "Sb"], "cell": [[8.270324, 0.0, 0.0], [4.135163, 7.162311, 0.0], [0.0, 0.0, 22.681468]], "positions": [[8.270325, 4.774874, 7.0], [7.08885, 6.139124, 8.563108], [8.270325, 4.774874, 10.126216], [2.953688, 3.751687, 7.0], [10.042537, 5.115937, 8.563108], [2.953688, 3.751687, 10.126216], [5.907375, 2.728499, 7.0], [4.7259, 4.092749, 8.563108], [5.907375, 2.728499, 10.126216], [8.861062, 1.705312, 7.0], [7.679587, 3.069562, 8.563108], [8.861062, 1.705312, 10.126216], [3.544425, 0.682125, 7.0], [2.36295, 2.046375, 8.563108], [3.544425, 0.682125, 10.126216], [10.633276, 6.821249, 7.0], [5.316637, 1.023187, 8.563108], [10.633276, 6.821249, 10.126216], [5.316638, 5.798061, 7.0], [0.0, 0.0, 8.563108], [5.316638, 5.798061, 10.126216], [2.377582, 3.751156, 15.681468], [4.445163, 2.557436, 14.050216], [6.512744, 3.751156, 15.681468], [8.580325, 2.557436, 14.050216], [0.31, 0.17, 15.681468], [6.512745, 6.138592, 14.050216], [4.445162, 0.17, 15.681468], [10.647907, 6.138592, 14.050216]]}, "relaxed": {"symbols": ["S", "W", "S", "S", "W", "S", "S", "W", "S", "S", "W", "S", "S", "W", "S", "S", "W", "S", "S", "W", "S", "Sb", "Sb", "Sb", "Sb", "Sb", "Sb", "Sb", "Sb"], "cell": [[8.270324, 0.0, 0.0], [4.135163, 7.162311, 0.0], [0.0, 0.0, 22.412157]], "positions": [[8.27033, 4.774971, 7.00263], [7.088325, 6.139142, 8.582503], [8.270565, 4.775188, 10.165562], [2.953879, 3.751432, 7.001702], [10.042506, 5.116418, 8.581607], [2.952731, 3.752094, 10.164665], [5.90713, 2.728556, 7.001192], [4.725973, 4.092478, 8.582102], [5.909837, 2.728772, 10.162075], [8.861103, 1.704923, 7.000351], [7.680269, 3.069318, 8.581276], [8.861551, 1.702179, 10.15741], [3.544462, 0.682506, 7.001562], [2.3629, 2.046138, 8.581828], [3.544584, 0.681928, 10.164502], [10.633441, 6.821421, 7.0], [5.316602, 1.023736, 8.58067], [10.633313, 6.824097, 10.155464], [5.316376, 5.798132, 7.000864], [-8.5e-05, -0.000423, 8.577198], [5.314061, 5.797499, 10.160494], [2.37757, 3.750283, 15.412157], [4.443936, 2.557444, 13.79784], [6.51187, 3.751634, 15.410573], [8.579483, 2.560599, 13.800529], [0.310338, 0.170069, 15.409467], [6.515541, 6.139039, 13.798401], [4.445377, 0.170393, 15.41083], [10.647698, 6.13495, 13.801871]]}}, "notes_on_the_results": {"warnings": ["One barrier is too near zero for this method to settle the type of alignment."]}, "run_times": ["r²SCAN+rVV10 relaxation of a free sheet in VASP, on 10×10 k-points (3 atoms): 177 s on 16 vCPUs (AMD EPYC).", "r²SCAN and HSE06 bands of a free sheet in VASP, on 18×18 k-points (3 atoms): 328 s on 16 vCPUs (AMD EPYC).", "r²SCAN bands of a free sheet with spin–orbit coupling in VASP, on 36×36 k-points (3 atoms): 400 s on 16 vCPUs (AMD EPYC).", "r²SCAN+rVV10 relaxation of a free sheet in VASP, on 8×8 k-points (2 atoms): 122 s on 16 vCPUs (AMD EPYC).", "r²SCAN and HSE06 bands of a free sheet in VASP, on 12×12 k-points (2 atoms): 105 s on 16 vCPUs (AMD EPYC).", "r²SCAN bands of a free sheet with spin–orbit coupling in VASP, on 24×24 k-points (2 atoms): 168 s on 16 vCPUs (AMD EPYC).", "r²SCAN+rVV10 search for the stack's spacing in VASP, on 3×3 k-points (29 atoms): 2,661 s on 16 vCPUs (AMD EPYC).", "r²SCAN+rVV10 relaxation of the stack in VASP, on 3×3 k-points (29 atoms): 740 s on 16 vCPUs (AMD EPYC).", "r²SCAN+rVV10 energy and dipole of the stack in VASP, on 3×3 k-points (29 atoms): 380 s on 16 vCPUs (AMD EPYC).", "r²SCAN+rVV10 energy and dipole of the stack's lower sheet in VASP, on 3×3 k-points (21 atoms): 297 s on 16 vCPUs (AMD EPYC).", "r²SCAN+rVV10 energy and dipole of the stack's upper sheet in VASP, on 3×3 k-points (8 atoms): 179 s on 16 vCPUs (Intel Xeon)."]}